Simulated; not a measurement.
{"formula": "Cu2GeS3", "space_group": "Imm2", "property": "core-level shift in X-ray photoemission", "of": {"line": "Ge 3d", "reference": "germanium, in space group 227"}, "method": {"name": "r²SCAN without spin–orbit coupling, with a core electron lifted to the Fermi level on one atom in a supercell of 48 atoms, and the valence electrons relaxed (ΔSCF). Our own script subtracts the reference crystal's result", "program": "VASP 6.6.1, with our DFT code and pydefect 0.10.1 for a charged supercell's images", "known_error": "In our tests on 43 lines of metals it missed the measured shifts by 0.3 eV on average, and Pd's and Pt's in intermetallics were about 0.6 too high."}, "notes": ["The reference is counted from its valence band's top, so the shift is higher than it would be from its Fermi level, by up to its gap. The reference's hole is corrected for its periodic images, and that is subtracted with it.", "A positive shift is a higher binding energy than the reference's. The initial-state part is from the level's depth in the ground state, and the screening part is positive where the hole is screened less well than in the reference. Satellites, vibrations and surfaces are left out.", "The level's depth is from the crystal's own cell, and the screening part from two runs of the supercell with the same settings, with the hole and without. There the hole's atom is a species of its own, and the others may have softer PAW files.", "The reference was calculated at its measured structure.", "The remaining notes are on the crystal's structure and ground state.", "r²SCAN puts Cu's and Ag's filled d levels too high, so such a compound's gap is typically 0.6 to 1.1 eV too narrow, and can close."], "values": {"binding_energy_from_the_fermi_level_eV": 30.59, "binding_energy_shift_eV": 1.23, "initial_state_part_eV": 1.5, "screening_part_eV": -0.27, "counted_from": "the Fermi level", "reference_counted_from": "the valence band's top"}, "structure": {"cell": {"a": 3.748, "b": 11.104, "c": 5.277}, "sites": [["Cu", "4d", 0, 0.3334, 0], ["Ge", "2a", 0, 0, 0.0305], ["S", "2b", 0, 0.5, 0.2591], ["S", "4d", 0, 0.1678, 0.2563]], "relaxed_in": "r²SCAN", "starting_structure": "a calculated one from the Materials Project"}, "ground_state": {"method": "r²SCAN", "program": "our DFT code", "energy_above_hull_meV_per_atom": 11, "magnetic_order": "none"}, "run_times": {"this_property": ["Our DFT code, r²SCAN DFPT permittivity and Born charges with their ground state (2 atoms, 9×9×9 k-mesh, 12×12×12 non-uniform k-mesh for the field's response in a reduced basis): 34 s on 4 vCPUs (Intel Xeon).", "pydefect, image-charge correction: 2 s on 4 vCPUs (AMD EPYC).", "Its runs, timed or not, include those on its reference."]}}